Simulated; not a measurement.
{"formula": "Ti4Ta2Nb5", "space_group": "P-1", "property": "electric field gradients and quadrupole couplings", "method": {"name": "r²SCAN", "program": "dft", "known_error": "In our tests on 74 crystals, none a known magnet or with a U, 83 quadrupole couplings lay typically 10% from the measured ones, but small ones can be far off, and in four salts with nearly degenerate d orbitals Fe's Mössbauer splittings were mostly 1.6 to 3 times too large."}, "notes": ["The gradients are for atoms at rest. Vzz is the tensor's principal value of largest size. A coupling is the size of eQVzz/h, for the isotope's tabulated quadrupole moment Q (Stone, IAEA, INDC(NDS)-0833, 2021). A site's number counts its element's sites in the structure's order.", "Spin–orbit coupling is left out, which can move the gradients at and beside Ta. In our tests it moved some heavy elements' by next to nothing, and Bi's in Bi₂Se₃ by over half.", "The gradients are those of the magnetic state, whose order, uneven filling of the orbitals or slight distortion can give a site a gradient or an asymmetry that the structure's symmetry forbids. Where it makes a site's atoms differ, the largest is given. An NQR line leaves out the hyperfine field of that order, which would split it."], "caution": "Some of these results are doubtful; see the notes after them.", "structure": {"cell": {"a": 2.821, "b": 7.182, "c": 9.747, "alpha": 92.26, "beta": 95.15, "gamma": 97.37}, "sites": [["Ti", "2i", 0.0924, 0.8131, 0.4562], ["Ti", "2i", 0.1998, 0.634, 0.9057], ["Ta", "2i", 0.3126, 0.4544, 0.3617], ["Nb", "1a", 0, 0, 0], ["Nb", "2i", 0.363, 0.2698, 0.8194], ["Nb", "2i", 0.4498, 0.09, 0.2735]], "relaxed_in": "r²SCAN", "starting_structure": "a calculated one from the Alexandria database"}, "values": {"sites": {"Ti1": {"Vzz_1e21_V_per_m2": 0.99, "asymmetry": 0.64, "isotope": "49Ti", "quadrupole_coupling_size_MHz": 5.88, "highest_NQR_line_MHz": 1.21}, "Ti2": {"Vzz_1e21_V_per_m2": -1.41, "asymmetry": 0.8, "isotope": "49Ti", "quadrupole_coupling_size_MHz": 8.41, "highest_NQR_line_MHz": 1.68}, "Ta": {"Vzz_1e21_V_per_m2": 3.1, "asymmetry": 0.4, "isotope": "181Ta", "quadrupole_coupling_size_MHz": 238, "highest_NQR_line_MHz": 50.1}, "Nb1": {"Vzz_1e21_V_per_m2": -2.5, "asymmetry": 0.38, "Vzz_axis": "at 77° to its shortest bond (to Nb)", "isotope": "93Nb", "quadrupole_coupling_size_MHz": 19.3, "highest_NQR_line_MHz": 3.18}, "Nb2": {"Vzz_1e21_V_per_m2": 1.72, "asymmetry": 0.99, "isotope": "93Nb", "quadrupole_coupling_size_MHz": 13.3, "highest_NQR_line_MHz": 2.03}, "Nb3": {"Vzz_1e21_V_per_m2": -2.76, "asymmetry": 0.3, "Vzz_axis": "at 29° to its shortest bond (to Ta)", "isotope": "93Nb", "quadrupole_coupling_size_MHz": 21.3, "highest_NQR_line_MHz": 3.53}}}, "ground_state": {"method": "r²SCAN", "program": "dft", "energy_above_hull_meV_per_atom": 42, "magnetic_order": "ferromagnetic", "kind_of_order_is_decided_in_this_method": false}, "notes_on_the_results": {"notes": ["By Löwdin's projections, Nb1's d orbitals hold 4.46 electrons, and dxy + dx²−y² − (dxz + dyz)/2 − dz² is +0.01, with z along the axis of Vzz; Nb2's d orbitals hold 4.51 electrons, and dxy + dx²−y² − (dxz + dyz)/2 − dz² is 0.00, with z along the axis of Vzz; Nb3's d orbitals hold 4.51 electrons, and dxy + dx²−y² − (dxz + dyz)/2 − dz² is −0.01, with z along the axis of Vzz. These counts move charge from anions to cations, so they compare only between sites with like neighbours, and to about 0.03 electron. A positive imbalance makes Vzz more positive, but uneven p orbitals, which aren't counted, often outweigh it.", "At Ti1, Ti2 and Ta, a coarser mesh of k-points may change the gradient by up to a quarter, or by 0.04 × 10²¹ V/m² where it is small.", "Where the asymmetry is near 1, Vzz's sign and axis say little.", "The remaining notes are on the crystal's structure and ground state.", "The magnetic order is undecided, since the lowest states are too close to rank with confidence. DFT often gives a metal weak moments that the real one lacks, so this one's may not be real."]}, "run_times": {"this_property": ["r²SCAN single point with electric field gradients, 2 runs (11 atoms, spin-polarised): 72 s (540 k-points) and 2.2 min (1,064 k-points) on 16 vCPUs (AMD EPYC).", "r²SCAN single point (11 atoms, 512 k-points, spin-polarised): 81 s on 16 vCPUs (AMD EPYC).", "Together these used 77 vCPU-minutes."]}}